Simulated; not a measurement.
{"formula": "Co6RhPt", "space_group": "P-6m2", "property": "orbital make-up of the electronic states", "method": {"name": "r²SCAN, with Löwdin's projections of the states", "program": "our DFT code", "known_error": "In our tests on 61 crystals, our DFT code and VASP agreed within 0.05 eV on a centre and 1 point on a share nine times in ten, but another choice of orbitals often changes a share by 10 to 60% of itself, and typically moves a centre by 0.1 eV, or by 0.3 for an early metal's d and 0.7 for a metal's p."}, "notes": ["Our DFT code projects the states on free atoms' orbitals, made orthogonal by Löwdin's method, and our own script averages over energy, so counts and shares are approximate.", "A shell's centre is the mean energy of the middle 80% of its filled states, over all its element's atoms, and its marks are the means around their 10% and 90% points. Its count includes its share of the bonds, so a formally empty shell has one too.", "Energies are from the Fermi level, and states are counted down to −12 eV. A shell may have gaps between its marks, so its centre is a mean and needn't be a level. Weight in a distant band can pull a mark far out, and the centre too.", "Densities of states are of both spins, and are converged to about 5%, except beside narrow peaks and in dips. Those at the Fermi level are averaged over about 0.1 eV, so beside a steep edge they take in its tail.", "The rest of the states lies in shells that aren't named, such as most elements' outer s, or in no orbital, as between the atoms. Most metals' empty p shells aren't projected on, so their neighbours' counts and shares take in part of that weight.", "These states are calculated without spin–orbit coupling, which would split Pt 5d.", "The remaining notes are on the crystal's structure and ground state.", "r²SCAN puts the magnetic metals Cr, Fe and Co too low in energy beside many of their compounds, so one that has been made can seem unstable, most of all where that element is among its competing phases.", "The magnetic orders were compared without spin–orbit coupling, which is strong on Rh, and can change which is lowest.", "r²SCAN can give a metal moments that are too large, or that the real one lacks, and can choose the wrong order."], "structure": {"cell": {"a": 5.166, "c": 4.09}, "sites": [["Co", "3j", 0.5085, 0.4915, 0], ["Co", "3k", 0.8261, 0.1739, 0.5], ["Rh", "1a", 0, 0, 0], ["Pt", "1d", "1/3", "2/3", 0.5]], "relaxed_in": "r²SCAN", "starting_structure": "a calculated one from the Alexandria database"}, "values": {"filled_shells": {"Co 3d": {"electrons_per_atom": 7.7, "centre_eV": -2.68, "lower_mark_eV": -5.0, "upper_mark_eV": -0.8}, "Rh 4d": {"electrons_per_atom": 8.4, "centre_eV": -2.84, "lower_mark_eV": -5.2, "upper_mark_eV": -0.8}, "Pt 5d": {"electrons_per_atom": 9.0, "centre_eV": -4.12, "lower_mark_eV": -5.9, "upper_mark_eV": -1.3}}, "states_at_the_fermi_level_per_eV_per_atom": 0.81, "mean_states_per_eV_per_atom_in_ranges_from_the_fermi_level": {"−1.5 to 0 eV": 1.43, "−0.3 to 0 eV": 0.77, "0 to 0.3 eV": 0.59, "0 to 1.5 eV": 1.06}, "shares_at_the_fermi_level_percent": {"Co 3d": 74, "Rh 4d": 9, "Pt 5d": 4, "the rest": 13}, "states_at_the_fermi_level_per_eV_per_atom_of_its_element": {"Co 3d": 0.8, "Rh 4d": 0.56, "Pt 5d": 0.28}}, "ground_state": {"method": "r²SCAN", "program": "our DFT code", "energy_above_hull_meV_per_atom": 17, "magnetic_order": "ferromagnetic"}, "notes_on_the_results": {"notes": ["Within 1.5 eV of the Fermi level the density of states, per eV and atom and averaged over about 0.1 eV, is highest (2.09) at −1.00 eV. It stays above half of that from −2.08 to −0.68 eV, which reaches beyond those 1.5 eV. Within 1.5 eV of the Fermi level it is lowest (0.45) at +0.25 eV."]}, "run_times": {"this_property": ["Our DFT code, r²SCAN single point with density of states (8 atoms, 576 k-points, 3,600-point k-mesh for the density of states, spin-polarised): 56 s on 16 vCPUs (AMD EPYC)."]}}